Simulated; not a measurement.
{"formula": "BaTiO3", "space_group": "R3m", "property": "a dopant's or impurity's charge states, levels and formation energy", "of": {"defect": "Sn on Ba's site"}, "series": ["Guests on Ba's site in BaTiO3 (R3m)", "Sn on Ba's site in different crystals"], "results": {"r²SCAN": {"method": {"name": "r²SCAN supercell at one k-point, searched from several starting structures in PBEsol, corrected for its size, and set against HSE06's band edges, with the energies of the states that are stable or nearly so from a larger supercell of 130 atoms", "program": "VASP 6.6.1 for the supercells and the alignment of the band edges, and our DFT code for the host's permittivities, gap in HSE06 and competing phases, with our own scripts for the search, the relaxations and the size correction", "known_error": "As it's run here, against 16 measured levels of s and p elements on a site (12 in Si or Ge), this method was 0.09 eV off on average, or 7% of the gap (34% at worst), where guessing mid-gap is 31% off. That passed our mark. It gave no value for 2 more. The tests of the method as it's run here weren't blind: the calculation, and our rules for which values count, were refined after results on those cases had been seen, though nothing was fitted to them. Formation energies were checked only for 8 interstitial 3d metals in Si, and were 0.43 eV (16%) from measured ones on average, and mostly too low.", "formation_energies": "They are VASP's, all raised by 0.13 eV, which is our DFT code's difference from it on single points at a charge of 0, each with its own elements. That is because VASP's PAW files here are lighter. At a charge of +2 the shifted energy still lies about 0.18 eV above our DFT code's."}, "values": {"host_band_gap_in_HSE06_eV": 3.96, "stable_charges": [2, 0], "further_charges_may_be_stable": true, "transition_levels": [{"charges": "+2/0", "above_valence_band_eV": 1.73, "below_conduction_band_eV": 2.23}], "formation_energy_with_fermi_level_at_valence_band_top_eV": {"+2": -2.58, "+1": -0.81, "0": 0.88}, "formation_energy_with_fermi_level_in_mid_gap_eV": 0.88, "growth_for_these_energies": {"favours_the_defect": "most", "chemical_potentials_from_elements_at_0_K_eV": {"Sn": 0.0, "Ba": -4.09}, "in_equilibrium_with": ["elemental Sn", "solid SnO₂ from the Materials Project", "solid Ba₄Ti₁₃O₃₀ from the Materials Project"]}, "capture_of_a_carrier": {"charge_before": 2, "captures": "electron", "zero_phonon_line_eV": 2.19, "relaxation_energy_eV": 1.38, "mean_phonon_energy_meV": null, "huang_rhys_factor": null, "classical_barrier_to_nonradiative_capture_eV": null, "emission_peak_if_radiative_eV": 0.81, "emission_width_at_300_K_eV": null}}, "bader_charges": {"method": "Bader's partition of r²SCAN's density in our DFT code, on VASP's structures and spins, in units of e. They are usually much smaller than formal charges.", "by_the_cell's_charge": {"+2": {"guest": 2.38, "atom_that_it_replaces": 1.58, "nearest_neighbours": [{"element": "O", "count": 5, "mean_charge": -1.29, "in_the_perfect_crystal": -1.29}]}, "0": {"guest": 1.45, "atom_that_it_replaces": 1.58, "nearest_neighbours": [{"element": "O", "count": 3, "mean_charge": -1.32, "in_the_perfect_crystal": -1.29}]}}}, "second_code": {"method": "Our DFT code repeated the stable states in r²SCAN as single points on VASP's structures and spins, with its own PAW files and its own energies of the elements. It then searched each for a lower electronic state, with the spin free and the atoms held. The structures, the band edges, any change in a larger supercell and any hydrogen-like estimate are taken from the first calculation, so those aren't checked.", "levels_above_valence_band": {"(+2/0)": {"VASP_eV": 1.73, "dft_eV": 1.82, "difference_as_percent_of_the_gap": 2.2}}, "formation_energy_from_the_elements_in_mid_gap": {"VASP_eV": 4.83, "dft_eV": 4.96, "difference_as_percent": 2.7}, "search_by_charge": {"+2": "It found no state more than 0.05 eV lower.", "0": "It found no state more than 0.05 eV lower."}}, "g0w0": {"method": "Our DFT code ran G₀W₀ from r²SCAN, without spin–orbit coupling, on the host's own cell, with a k-mesh of 4×4×4, and on the defect's closed shells, with the supercell's 60 sites and one k-point. A closed shell's quasiparticle gives the level with the atoms held, and our own code corrects that for the cell's size, taking its charge as a point. VASP's energy of the relaxation that follows is added where an electron leaves, and subtracted where one arrives. A level that takes several electrons at once is the mean of its steps. These levels weren't converged in the cell's size or checked against measurements, and a d or f level can depend strongly on the functional from which G₀W₀ starts.", "host's_gap_eV": 4.08, "levels": {"(+2/0)": {"r²SCAN's_level_as_percent_of_HSE06's_gap": 44, "G₀W₀'s_level_above_its_valence_band_eV": 1.53, "as_percent_of_its_gap": 38, "steps": [{"from_charge": 2, "to_charge": 1, "G₀W₀'s_level_with_the_atoms_held_eV": 2.93, "r²SCAN's_relaxation_energy_eV": 1.38, "change_in_a_larger_supercell_eV": 0.09}, {"from_charge": 0, "to_charge": 1, "G₀W₀'s_level_with_the_atoms_held_eV": 0.55, "r²SCAN's_relaxation_energy_eV": 1.03, "change_in_a_larger_supercell_eV": -0.16}]}}}}, "HSE06": {"method": {"name": "HSE06 supercell at one k-point, with the atoms relaxed from where r²SCAN left them after a search in PBEsol, and corrected for its size, with r²SCAN's changes of energy in a larger supercell of 130 atoms", "program": "Our DFT code, after the semilocal runs in VASP 6.6.1, with our own scripts for the search, the relaxations and the size correction", "known_error": "As it's run here, against 18 measured levels of s and p elements on a site (13 in Si or Ge), this method was 0.08 eV off on average, or 9% of the gap (36% at worst), and mostly too high, where guessing mid-gap is 32% off. That passed our mark. The tests of the method as it's run here weren't blind: the calculation, and our rules for which values count, were refined after results on those cases had been seen, though nothing was fitted to them."}, "values": {"host_band_gap_eV": 4.16, "stable_charges": [2, 0], "further_charges_may_be_stable": true, "transition_levels": [{"charges": "+2/0", "above_valence_band_eV": 1.84, "below_conduction_band_eV": 2.32}]}}, "DD-RSH-CAM": {"method": {"name": "DD-RSH-CAM supercell at one k-point, with the atoms relaxed from where r²SCAN left them after a search in PBEsol, and corrected for its size, with r²SCAN's changes of energy in a larger supercell of 130 atoms", "program": "Our DFT code, after the semilocal runs in VASP 6.6.1, with our own scripts for the search, the relaxations and the size correction", "known_error": "As it's run here, against 16 measured levels of s and p elements on a site (13 in Si or Ge), this method was 0.10 eV off on average, or 10% of the gap (42% at worst), and mostly too high, where guessing mid-gap is 31% off. That passed our mark. It gave no value for 2 more. The tests of the method as it's run here weren't blind: the calculation, and our rules for which values count, were refined after results on those cases had been seen, though nothing was fitted to them."}, "values": {"host_band_gap_eV": 5.19, "stable_charges": [2, 0], "further_charges_may_be_stable": true, "transition_levels": [{"charges": "+2/0", "above_valence_band_eV": 2.44, "below_conduction_band_eV": 2.75}]}}}, "agreement": "The functionals r²SCAN, HSE06 and DD-RSH-CAM agree that this defect can turn positive (a donor level), and that it is stable at a charge of +2 and 0. A level counts here however deep it is, and needn't dope the crystal. Further charges may be stable in each. The one level that can be compared is (+2/0): r²SCAN, HSE06 and DD-RSH-CAM put it 44%, 44% and 47% of the way up their gaps, and differ by 3% of the gap. These results aren't independent: the hybrids start from r²SCAN's structures and spins, or from each other's, and try no other charge, and r²SCAN takes HSE06's band edges.", "formation_energy_from_the_elements_in_mid_gap": {"about": "The guest comes from its element at 0 K, and any atom that it replaces returns to its own, so no compound limits their chemical potentials. The Fermi level is in the middle of HSE06's gap, and each method has its own lowest charge there. The elements have r²SCAN's structures and magnetic orders in each method, but for weak moments and moves worth under 0.05 eV, and any change that r²SCAN found in a larger supercell is added in each. Unless it's noted otherwise, the r²SCAN and rev-vdW-DF2 values are VASP's, shifted by our DFT code's difference from it on single points in r²SCAN. The HSE06 value comes from the same code and supercells as its levels, with no dispersion forces. The rev-vdW-DF2 value comes from single points in VASP on r²SCAN's structures and spins, at each charge within 0.5 eV of the lowest in r²SCAN. HSE06's and rev-vdW-DF2's formation energies haven't been checked against measurements.", "r²SCAN": {"program": "VASP, shifted towards our DFT code", "charge": 0, "energy_eV": 4.96}, "HSE06": {"program": "our DFT code", "charge": 0, "energy_eV": 4.81, "by_charge_with_fermi_level_at_valence_band_top_eV": {"+2": 1.12, "0": 4.81}}, "rev-vdW-DF2": {"program": "VASP, shifted towards our DFT code", "charge": 0, "energy_eV": 4.59}, "agreement": {"on_the_sign": "they agree", "spread_eV": 0.37, "spread_as_percent_of_the_mean_size": 8}}, "explaining_quantities": {"about": "These are for the first supercell, and the charges that came out stable, except those whose energy is only an estimate. Each functional relaxes from the last one's structure, and stops once it's predicted to gain under 8 meV more (16 in r²SCAN, after its first step), so distances may be a few hundredths of an Å off its own minimum, or still the last one's. One k-point can split bonds that should be equal, by as much as 6% for a soft centre in a narrow gap, and so a splitting of that size doesn't show a real distortion. A guest's move off its site may be false too. Orbitals are Kohn–Sham ones at the supercell's one k-point, which misses the band edges, and count from that functional's own valence-band top with no correction for the cell's charge, so they aren't transition levels. The nearest atoms needn't all be bonded.", "host_band_edges_on_r²SCAN's_structure_with_the_mean_potentials_aligned": {"r²SCAN": {"valence_band_top_eV": 0.0, "conduction_band_bottom_eV": 2.83}, "HSE06": {"valence_band_top_eV": -0.73, "conduction_band_bottom_eV": 3.23}}, "host_static_permittivity_in_r²SCAN_principal_values": [23.8, 46.5, 46.5], "r²SCAN": {"moments_and_shares": "within VASP's atomic spheres", "nearest_atoms_of_the_replaced_atom_Å": {"O": [2.79, 2.79, 2.8, 2.84, 2.84, 2.84, 2.84, 2.84, 2.85, 2.91, 2.91, 2.91]}, "by_charge": {"+2": {"nearest_atoms_Å": {"O": [2.04, 2.1, 2.1, 2.12, 2.13, 3.12, 3.14, 3.41, 3.44, 3.47], "Ti": [3.0, 3.0]}, "guest_off_its_site_Å": 0.87, "largest_move_of_a_host_atom_Å": 0.44, "the_cell's_moment_μB": 0, "highest_filled_orbital": {"eV": -0.11, "percent_on_the_guest": 0}, "lowest_empty_orbital": {"eV": 2.02, "percent_on_the_guest": 45}}, "0": {"no_atom_moved_in_this_functional": true, "nearest_atoms_Å": {"O": [2.29, 2.31, 2.34, 2.87, 2.89, 2.9, 2.93, 2.94, 2.96, 3.35, 3.36], "Ti": [3.14]}, "guest_off_its_site_Å": 0.48, "largest_move_of_a_host_atom_Å": 0.12, "the_cell's_moment_μB": 0, "highest_filled_orbital": {"eV": 0.59, "percent_on_the_guest": 39}, "lowest_empty_orbital": {"eV": 2.85, "percent_on_the_guest": 0}}}}, "HSE06": {"moments_and_shares": "Hirshfeld's and Voronoi's, in our DFT code", "nearest_atoms_of_the_replaced_atom_Å": {"O": [2.77, 2.77, 2.77, 2.84, 2.84, 2.84, 2.84, 2.84, 2.85, 2.93, 2.93, 2.94]}, "by_charge": {"+2": {"nearest_atoms_Å": {"O": [2.03, 2.08, 2.08, 2.1, 2.11, 3.18, 3.19, 3.47, 3.48], "Ti": [2.98, 2.99], "Ba": [3.51]}, "guest_off_its_site_Å": 0.9, "largest_move_of_a_host_atom_Å": 0.46, "the_cell's_moment_μB": 0, "highest_filled_orbital": {"eV": -0.11, "percent_on_the_guest": 0}, "lowest_empty_orbital": {"eV": 3.37, "percent_on_the_guest": 42}}, "0": {"nearest_atoms_Å": {"O": [2.25, 2.27, 2.29, 2.9, 2.92, 2.93, 2.96, 2.96, 2.98, 3.39], "Ti": [3.13, 3.39]}, "guest_off_its_site_Å": 0.49, "largest_move_of_a_host_atom_Å": 0.13, "the_cell's_moment_μB": 0, "highest_filled_orbital": {"eV": 0.96, "percent_on_the_guest": 41}, "lowest_empty_orbital": {"eV": 4.28, "percent_on_the_guest": 0}}}}, "DD-RSH-CAM": {"moments_and_shares": "Hirshfeld's and Voronoi's, in our DFT code", "nearest_atoms_of_the_replaced_atom_Å": {"O": [2.77, 2.77, 2.77, 2.84, 2.84, 2.84, 2.84, 2.84, 2.85, 2.94, 2.94, 2.94]}, "by_charge": {"+2": {"nearest_atoms_Å": {"O": [2.01, 2.06, 2.07, 2.08, 2.09, 3.2, 3.2, 3.48, 3.49], "Ti": [2.98, 2.99], "Ba": [3.5]}, "guest_off_its_site_Å": 0.91, "largest_move_of_a_host_atom_Å": 0.48, "the_cell's_moment_μB": 0, "highest_filled_orbital": {"eV": -0.12, "percent_on_the_guest": 0}, "lowest_empty_orbital": {"eV": 4.32, "percent_on_the_guest": 44}}, "0": {"nearest_atoms_Å": {"O": [2.23, 2.25, 2.27, 2.91, 2.93, 2.94, 2.95, 2.96, 2.98], "Ti": [3.12, 3.39, 3.4]}, "guest_off_its_site_Å": 0.52, "largest_move_of_a_host_atom_Å": 0.13, "the_cell's_moment_μB": 0, "highest_filled_orbital": {"eV": 1.31, "percent_on_the_guest": 45}, "lowest_empty_orbital": {"eV": 5.32, "percent_on_the_guest": 0}}}}}, "structure": {"host": {"relaxed_in": "r²SCAN", "relaxed_by": "our DFT code", "cell": {"a": 5.68, "c": 6.994}, "sites": [["Ba", "3a", 0, 0, 0], ["Ti", "3a", 0, 0, 0.4865], ["O", "9b", 0.1634, 0.8366, 0.3496]], "starting_structure": "a measured one from the Crystallography Open Database"}, "defect_in_r²SCAN": {"supercell_vectors_Å": [[-5.68, 6.558, -4.663], [2.84, 8.198, 4.663], [5.68, 6.558, -4.663]], "the_16_nearest_atoms_from_the_guest_by_charge_Å": {"+2": [["O", 0.01, -1.19, -1.66], ["O", 1.31, 1.12, -1.19], ["O", -1.31, 1.11, -1.2], ["O", -1.29, -1.54, 0.67], ["O", 1.3, -1.54, 0.67], ["Ti", 0.0, -2.95, -0.54], ["Ti", 0.01, 0.46, -2.96], ["O", -2.94, 0.55, 0.88], ["O", 2.96, 0.55, 0.88], ["O", -1.41, 3.0, 0.8], ["O", 1.43, 3.02, 0.8], ["O", -1.41, -0.3, 3.15], ["O", 1.43, -0.3, 3.15], ["Ba", 2.89, -1.14, -1.66], ["Ba", -2.89, -1.18, -1.65], ["Ti", 2.89, -1.01, 1.81]], "0": [["O", 0.02, -1.56, -1.68], ["O", -1.37, 0.82, -1.67], ["O", 1.4, 0.83, -1.67], ["O", -1.43, -2.42, 0.56], ["O", 1.47, -2.43, 0.56], ["O", -2.84, 0.01, 0.57], ["O", -1.39, 2.52, 0.57], ["O", 2.88, 0.01, 0.57], ["O", 1.43, 2.53, 0.56], ["Ti", 0.02, 0.02, -3.14], ["O", -1.4, -0.79, 2.94], ["O", 1.44, -0.8, 2.93], ["O", 0.02, 1.67, 2.92], ["Ti", 0.01, -3.31, -0.72], ["Ti", -2.86, 1.68, -0.74], ["Ti", 2.88, 1.68, -0.74]]}}}, "notes": {"on all the methods": ["Charges from +2 to 0 were calculated, in a supercell of 60 atoms whose images lie 9.8 Å apart. There, at one mean-value k-point, away from Γ, VASP relaxed 55 defect structures with PBEsol, and then, with r²SCAN, the best at each charge that the defect held. A relaxation stops, often at its first step in the second functional, once it is predicted to gain under 4 meV more in the first or 8 meV in the second (16 after its first step), and that gain is counted. One that runs out of steps may have up to 50 meV left. The size correction (after Kumagai and Oba) uses a static permittivity of 24 to 47 by axis. Of the structures in PBEsol, 36 began from random distortions, at charges of +2, +1 and 0. Where PBEsol left other forms near the best there, the lowest few were relaxed in r²SCAN too. Last, two in PBEsol began from the best structure of a nearby charge. That stage, with its finds carried to nearby charges, lowered the first supercell's own state by 0.19 eV at +1.", "No run was made at a negative charge, since the search stops where PBEsol shows no level of the defect's own for more electrons, so such a state isn't ruled out.", "Only the nearest neighbours are listed, so longer bonds may be left out.", "Every value leaves out spin–orbit coupling, which in r²SCAN hardly changes the host's gap.", "The host was relaxed with its symmetry kept. On a coarser k-mesh that both codes took, VASP's gap with the supercell's PAW files differs from our DFT code's in HSE06 by −0.079 eV (−2.0%), and in DD-RSH-CAM by −0.089 eV (−1.8%). The conduction-band bottom is set by our DFT code's gap, so depths below it from VASP's cells would change by as much against VASP's own.", "DD-RSH-CAM's share of exact exchange comes from the electronic permittivity in r²SCAN, and wasn't made self-consistent. Fitted to the screening in the random-phase approximation on r²SCAN's bands, its inverse range is 1.46 Å⁻¹.", "The search can still miss a lower structure. In 91 settled defects of a random sample, twelve further random starting structures at each charge that they held lowered the least energy at some Fermi level by over 0.1 eV in 11, in r²SCAN's first supercell. The median of those falls was 0.4 eV (17% of the gap), and the largest 1.9 eV. Counting unstable charges too, 27 of 424 states fell by over 0.1 eV. This record's values include no such further random structures.", "At a charge of +1, the stage with random starts replaced the search's earlier state, for a gain of under 0.5 eV. That earlier state didn't go on to any larger supercell or hybrid, where it could be the lower. ", "To scale any error here, 0.1 eV is 2.5% of this crystal's gap in HSE06. The tests and other runs of ours that the methods' notes cite mostly used earlier builds of the programs."], "on r²SCAN": ["Aligned by the mean electrostatic potential, HSE06's valence-band top lies 0.73 eV below r²SCAN's, and its conduction-band bottom 0.41 eV above r²SCAN's, whose gap is 2.83 eV with the supercell's settings. Unless it is said below, a deep level stays put while those edges move, so its depth changes by that edge's shift.", "With r²SCAN, VASP also relaxed the states that are stable or nearly so in a larger supercell, of 130 atoms whose images lie 12.7 Å apart, and corrected them likewise. That changed their energies by +0.05 eV at +2, +0.13 eV at +1 and −0.02 eV at 0. The results include those changes, while the structures and the relaxation that follows a capture are the first cell's. Any other charge takes the change of the nearest one that was repeated. Counting from the valence-band top, the first cell alone gave (+2/+1) at 1.69 eV; (+1/0) at 1.84 eV.", "The level (+2/0) takes more than one electron at once, but there the charge +1 lies 0.04 eV higher, so near that a negative U isn't shown.", "At a charge of +2, it has 5 O at 2.04 to 2.13 Å, where Ba had 12 O at 2.78 to 2.93 Å (of which 7 O are now 3.12 to 3.78 Å away), and lies 0.9 Å off the site. At a charge of 0, it has 9 O at 2.29 to 2.96 Å, where Ba had 12 O at 2.78 to 2.93 Å (of which 3 O are now 3.36 Å away), and lies 0.5 Å off the site.", "At a charge of +2 the defect can capture an electron from the conduction-band bottom, which frees 2.19 eV. The atoms then move, by 8.6 amu^½ Å in mass-weighted distance, and give 1.38 eV to phonons, so the emission peaks at 0.81 eV. Of that relaxation, 0.29 eV is the correction for the cell's size, mostly for the ions' polarisation beyond it. The motion and its forces are only those within the cell. Any error in HSE06's gap passes into these energies. So this capture's relaxation probably includes a step from one well to another, which one pair of parabolas doesn't describe, and no phonon energy, Huang–Rhys factor, barrier or width is given. This capture is at the level (+2/+1), 1.77 eV above the valence-band top and 2.19 eV below the conduction-band bottom. That isn't among the levels above, since the state at a charge of +1 misses being stable by 0.04 eV where it comes nearest. In that state, with one unpaired electron and 49% of the atoms' spin on one Sn, it has 7 O at 2.14 to 3.01 Å, where Ba had 12 O at 2.78 to 2.93 Å (of which 5 O are now 3.00 to 3.53 Å away), and lies 0.8 Å off the site. The electron is taken from its band's edge, though by this method it first traps itself in this crystal, by 0.26 eV, which would lower the zero-phonon line by as much. In our tests of an earlier version of this method in GaN, emission peaks were 0.15 to 0.9 eV too low, or 4 to 26% of its gap.", "O₂ is taken as no richer than at 1000 K and 1 bar, and all else is at 0 K. With the Fermi level less than 1.29 eV above the valence-band top its energy is below zero, so it would form until it had pushed the Fermi level back.", "In such a compound of Ti, HSE06's gap may be too wide as well as too narrow, and the levels' depths err with it. The edges' error also passes into the formation energies of charged states, and of those with a shallow or localised carrier.", "The chemical potentials rest on energies at 0 K in r²SCAN, by our DFT code, of the elements, the host and any competing phases, each relaxed within its symmetry and searched for lower magnetic states in small cells. Those phases were picked from lists of known and predicted crystals by earlier calculations and learned potentials' estimates, so one may have been missed. Unmeasured cells that seem to be only the host with a little of the guest weren't counted."], "on HSE06": ["Our DFT code then relaxed the perfect cell and three of the defect's structures in HSE06, on the same lattice. The perfect cell's atoms moved by up to 0.04 Å, which gained 0.23 eV, and the defect's structures were given the same moves beforehand. The valence-band top and the gap of 4.16 eV are HSE06's by our DFT code for the crystal's own cell, whose atoms were relaxed likewise, but on a k-mesh and with its symmetry kept. That widened the gap by 0.20 eV.", "At each structure's end our DFT code searched for a lower electronic state, with the net spin free. The atoms were held in that search, so it can miss a state that is lower only once they have moved. For the states that count it found none more than 0.03 eV lower.", "With r²SCAN, VASP also relaxed the states that are stable or nearly so in a larger supercell, of 130 atoms whose images lie 12.7 Å apart, and corrected them likewise. That changed their energies by +0.05 eV at +2, +0.13 eV at +1 and −0.02 eV at 0. HSE06 wasn't run in that cell, and its energies at those charges are given the same changes. Any other charge takes the change of the nearest one that was repeated.", "As the Fermi level rises through the gap, the defect's charge goes from +2 to 0. (+2/0) lies 1.84 eV above the valence-band top and 2.32 eV below the conduction-band bottom. It takes more than one electron at once (negative U), and there the charge +1 lies 0.16 eV higher. No negative state was found to be stable in the gap.", "Counting from the valence-band top, the study from r²SCAN's energies, in HSE06's gap of 3.96 eV on r²SCAN's structure, has (+2/0) at 1.73 eV.", "At a charge of +2, it has 5 O at 2.03 to 2.11 Å, where Ba had 12 O at 2.75 to 2.95 Å (of which 7 O are now 3.18 to 3.83 Å away), and lies 0.9 Å off the site. At a charge of 0, it has 9 O at 2.25 to 2.98 Å, where Ba had 12 O at 2.75 to 2.95 Å (of which 3 O are now 3.40 Å away), and lies 0.5 Å off the site.", "The defect's own relaxation in HSE06 gained 0.09 eV at +2, 0.09 eV at +1 and 0.02 eV at 0.", "The following capture's numbers are only for information, and aren't settled, since one of its two states isn't counted as stable. At a charge of +2 the defect can capture an electron from the conduction-band bottom, which frees 2.16 eV. The atoms then move, by 9.3 amu^½ Å in mass-weighted distance, and give 1.51 eV to phonons, so the emission peaks at 0.64 eV. Of that relaxation, 0.33 eV is the correction for the cell's size, mostly for the ions' polarisation beyond it. The motion and its forces are only those within the cell. Any error in HSE06's gap passes into these energies. So this capture's relaxation probably includes a step from one well to another, which one pair of parabolas doesn't describe, and no phonon energy, Huang–Rhys factor, barrier or width is given. This capture is at the level (+2/+1), 2.00 eV above the valence-band top and 2.16 eV below the conduction-band bottom. That isn't among the levels above, since the state at a charge of +1 misses being stable by 0.16 eV where it comes nearest. In that state, with one unpaired electron and 50% of the atoms' spin on one Sn, it has 7 O at 2.12 to 3.03 Å, where Ba had 12 O at 2.75 to 2.95 Å (of which 5 O are now 3.06 to 3.58 Å away), and lies 0.8 Å off the site.", "In such a compound of Ti, HSE06's gap may be too wide as well as too narrow, and the levels' depths err with it."], "on DD-RSH-CAM": ["Our DFT code then relaxed the perfect cell and three of the defect's structures in DD-RSH-CAM, on the same lattice. The perfect cell's atoms moved by up to 0.04 Å, which gained 0.33 eV, and the defect's structures were given the same moves beforehand. The valence-band top and the gap of 5.19 eV are DD-RSH-CAM's by our DFT code for the crystal's own cell, whose atoms were relaxed likewise, but on a k-mesh and with its symmetry kept. That widened the gap by 0.26 eV. DD-RSH-CAM's share of exact exchange falls from 100% at short range to 19% at long range, which is the inverse of the crystal's electronic permittivity, and is half way between at 0.3 Å. Where a band edge is made of d levels whose shell isn't full, DD-RSH-CAM's gap can be far too wide: by 1 to 3 eV in the monoxides from MnO to NiO (Liu et al., 2020, J. Phys.: Condens. Matter 32, 015502). In our tests it is 0.7 eV too wide in TiO₂, whose shell is empty, and in LiCoO₂, whose cobalt has no moment, it is 6.5 eV where HSE06 gives 4.2.", "At each structure's end our DFT code searched for a lower electronic state, with the net spin free. The atoms were held in that search, so it can miss a state that is lower only once they have moved. For the states that count it found none more than 0.03 eV lower.", "With r²SCAN, VASP also relaxed the states that are stable or nearly so in a larger supercell, of 130 atoms whose images lie 12.7 Å apart, and corrected them likewise. That changed their energies by +0.05 eV at +2, +0.13 eV at +1 and −0.02 eV at 0. DD-RSH-CAM wasn't run in that cell, and its energies at those charges are given the same changes. Any other charge takes the change of the nearest one that was repeated.", "As the Fermi level rises through the gap, the defect's charge goes from +2 to 0. (+2/0) lies 2.44 eV above the valence-band top and 2.75 eV below the conduction-band bottom. It takes more than one electron at once (negative U), and there the charge +1 lies 0.12 eV higher. No negative state was found to be stable in the gap.", "Counting from the valence-band top, the study from r²SCAN's energies, in HSE06's gap of 4.0 eV, has (+2/0) at 1.73 eV. That puts (+2/0) 2.23 eV below HSE06's conduction-band bottom.", "At a charge of +2, it has 5 O at 2.01 to 2.09 Å, where Ba had 12 O at 2.75 to 2.96 Å (of which 7 O are now 3.20 to 3.85 Å away), and lies 0.9 Å off the site. At a charge of 0, it has 9 O at 2.23 to 2.98 Å, where Ba had 12 O at 2.75 to 2.96 Å (of which 3 O are now 3.42 Å away), and lies 0.5 Å off the site.", "The defect's own relaxation in DD-RSH-CAM gained 0.14 eV at +2, 0.14 eV at +1 and 0.03 eV at 0.", "The following capture's numbers are only for information, and aren't settled, since one of its two states isn't counted as stable. At a charge of +2 the defect can capture an electron from the conduction-band bottom, which frees 2.63 eV. The atoms then move, by 9.6 amu^½ Å in mass-weighted distance, and give 1.67 eV to phonons, so the emission peaks at 0.96 eV. Of that relaxation, 0.34 eV is the correction for the cell's size, mostly for the ions' polarisation beyond it. The motion and its forces are only those within the cell. By the forces that set off that motion, the phonons' mean energy is 51 meV, and so the Huang–Rhys factor is 33. That makes the band 0.69 eV wide at half its height in the cold, and 0.79 eV at 300 K. The two states' parabolas cross 0.14 eV up, which is the classical barrier to capture without light. Any error in DD-RSH-CAM's gap passes into these energies. This capture is at the level (+2/+1), 2.56 eV above the valence-band top and 2.63 eV below the conduction-band bottom. That isn't among the levels above, since the state at a charge of +1 misses being stable by 0.12 eV where it comes nearest. In that state, with one unpaired electron and 51% of the atoms' spin on one Sn, it has 7 O at 2.11 to 3.04 Å, where Ba had 12 O at 2.75 to 2.96 Å (of which 5 O are now 3.07 to 3.60 Å away), and lies 0.9 Å off the site."]}, "run_times": ["HSE06 single point, with a search for lower states, in our DFT code, 2 runs (60 atoms): 247 to 310 s each on 8 vCPUs (AMD EPYC, Intel Xeon).", "HSE06 relaxation, with a search for lower states, in our DFT code, 4 runs (60 atoms): 240 to 1,989 s each on 8 vCPUs (AMD EPYC, Intel Xeon).", "HSE06 band edges of the host in our DFT code (5 atoms): 7 s on 16 vCPUs (AMD EPYC).", "HSE06 relaxation of the host's own cell in our DFT code (5 atoms): 13 s on 8 vCPUs (AMD EPYC).", "HSE06 band edges of the host in our DFT code (5 atoms): 16 s on 8 vCPUs (Intel Xeon).", "DD-RSH-CAM single point, with a search for lower states, in our DFT code, 2 runs (60 atoms): 341 to 1,221 s each on 8 vCPUs (AMD EPYC, Intel Xeon).", "DD-RSH-CAM relaxation, with a search for lower states, in our DFT code, 4 runs (60 atoms): 403 to 1,156 s each on 8 vCPUs (AMD EPYC, Intel Xeon).", "DD-RSH-CAM band edges of the host in our DFT code (5 atoms): 13 s on 16 vCPUs (AMD EPYC).", "DD-RSH-CAM relaxation of the host's own cell in our DFT code (5 atoms): 23 s on 8 vCPUs (AMD EPYC).", "DD-RSH-CAM band edges of the host in our DFT code (5 atoms): 83 s on 8 vCPUs (Intel Xeon).", "HSE06 single point of a reference in our DFT code, 2 runs (1 to 2 atoms): 19 to 22 s each on 8 vCPUs (AMD EPYC).", "r²SCAN single point, with a search for lower states, in our DFT code, 3 runs (60 atoms): 25 to 80 s each on 8 vCPUs (AMD EPYC, Intel Xeon).", "r²SCAN single point of a reference in our DFT code, 2 runs (1 to 2 atoms): 2 to 3 s each on 8 vCPUs (AMD EPYC).", "G₀W₀ of the host in our DFT code (5 atoms): 6 s on 16 vCPUs (AMD EPYC).", "G₀W₀ of a doped supercell in our DFT code, 2 runs (60 atoms): 48 to 52 s each on 16 vCPUs (AMD EPYC)."]}